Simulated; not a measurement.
{"formula": "C10H12CdO8", "space_group": "C2/c", "property": "refractive index and optical absorption", "method": {"name": "r²SCAN+rVV10 by independent particles, moved to HSE06's gap, without excitons, local fields, phonons or spin–orbit coupling", "program": "dft", "known_error": "In our tests on 54 crystals with direct gaps over 1.2 eV, it missed the refractive index measured below the gap by 3% on average, while Abbe numbers were about a quarter too high, and absorption near the edge was often only half the measured."}, "notes": ["Local fields would lower the index and the absorption most for light polarised perpendicular to its chains.", "Coordinates of k are in the reciprocal axes of the conventional cell.", "The remaining notes are on the crystal's structure and ground state.", "The gap in r²SCAN+rVV10 is typically 20 to 30% too narrow, by our tests."], "values": {"refractive_index_at_long_wavelengths": 1.7, "electronic_permittivity": 2.91, "refractive_index_at_589_nm": 1.74, "refractive_index_at_589_nm_by_polarisation": {"perpendicular to the ab plane": 1.66, "along b": 1.72, "along a": 1.82}, "birefringence_at_long_wavelengths": 0.143, "birefringence_at_589_nm": 0.156, "abbe_number": 31, "onset_of_direct_absorption_at_1_per_μm_eV": 4.56, "onset_above_band_gap_eV": 0.0, "onset_of_direct_absorption_at_10_per_μm_eV": 4.59, "direct_absorption_at_589_nm_per_μm": 0, "efficiency_of_an_ideal_solar_cell_0.5_μm_thick_by_direct_absorption_percent": 0.0}, "structure": {"cell": {"a": 11.774, "b": 5.361, "c": 17.832, "beta": 95.59}, "sites": [["Cd", "4e", 0, 0.1881, 0.25], ["H", "8f", 0.04, 0.2074, 0.4875], ["H", "8f", 0.0537, 0.2239, 0.6671], ["H", "8f", 0.1308, 0.5233, 0.5724], ["H", "8f", 0.1769, 0.1098, 0.6958], ["H", "8f", 0.2328, 0.1322, 0.0886], ["H", "8f", 0.2528, 0.1829, 0.8287], ["C", "8f", 0.1312, 0.4751, 0.8322], ["C", "8f", 0.132, 0.227, 0.493], ["C", "8f", 0.1841, 0.4067, 0.5408], ["C", "8f", 0.1971, 0.0696, 0.4521], ["C", "8f", 0.2052, 0.2749, 0.8708], ["O", "8f", 0.0257, 0.4857, 0.8382], ["O", "8f", 0.095, 0.0713, 0.684], ["O", "8f", 0.1379, 0.1021, 0.9067], ["O", "8f", 0.1803, 0.3675, 0.2932]], "relaxed_in": "r²SCAN+rVV10", "starting_structure": "a measured one from the Crystallography Open Database"}, "ground_state": {"method": "r²SCAN+rVV10", "program": "dft", "energy_above_hull_meV_per_atom": 174, "magnetic_order": "none"}, "notes_on_the_results": {"notes": ["Every transition is moved up by 0.88 eV, which makes the least direct gap 4.56 eV, as in HSE06. That is also its band gap.", "The transition across r²SCAN+rVV10's least direct gap, at the zone-boundary point k = (0.5, 0.5, −0.5), is weak: its Kane energy 2|p|²/m is 0.53 eV, as a mean over polarisations. That is summed over the 2 transitions within about 0.03 eV of the lowest. The first transition at that point whose mean Kane energy is 1 eV or more lies 0.80 eV higher. But absorption is strong just above that gap, so the transition across the least direct gap doesn't describe the edge.", "Some polarisation reaches 1 per μm at 4.56 eV, and at 5.07 eV all of them do, a spread of 0.51 eV. The first polarisation lies at 14° from a and the last at 31° from a, 16° apart. In between, the strongest absorption falls back to 0.14 per μm, at 5.02 eV.", "Up to 12 eV, the mean ε₂, smoothed by 0.1 eV, has 5 peaks, of which the lowest in energy and the most prominent are 1.4 at 4.8 eV, 3.4 at 6.1 eV, 2.5 at 7.1 eV and 2.9 at 7.7 eV.", "The onsets share the error of HSE06's gap. In our tests on crystals other than halides to which it gave 4 to 6 eV, HSE06 missed 14 measured band gaps by 0.4 eV on average, nearly always too narrow, and 28 edges of absorption by as much, either way."]}, "run_times": {"this_property": ["HSE06 single point with band energies (62 atoms, 12 k-points, bands at 3 k-points): 33 s on 16 vCPUs (AMD EPYC).", "r²SCAN+rVV10 single point with independent-particle optics (62 atoms, 36 k-points, 262 bands, k·p interpolation between the k-points): 44 s on 16 vCPUs (AMD EPYC).", "r²SCAN+rVV10 single point with independent-particle optics (62 atoms, 36 k-points, 1 k-point for the optics, 91 empty bands): 27 s on 16 vCPUs (AMD EPYC).", "Together these used 28 vCPU-minutes."]}}